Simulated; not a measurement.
{"formula": "Ta2WAu", "space_group": "Cmmm", "property": "relaxed structure and formation energy", "method": {"name": "r²SCAN", "program": "our DFT code", "known_error": "On alloys and other crystals with few anions or none in our tests, it missed measured formation enthalpies by 0.05 eV per atom and volumes by 1.5% on average. Its competing phases and elements may have used any of our builds. Put on one zero, their energies agreed within 0.13 meV per atom in nine of ten, but about one magnetic run in fifty ended in another state."}, "notes": ["A learned potential took the relaxation's first steps, and DFT finished it. No distortion of lower symmetry was looked for, except any that an order of spins or orbitals brings, so the crystal may be unstable against one.", "The values with spin–orbit coupling rest on a further run, with no atom moved. All the others leave it out. In our tests on six compounds, our DFT code and VASP differed by 0.01 eV per atom on average in the coupling's effect on the formation energy.", "The hull is built from a list of measured and predicted phases of these elements, in the same method. Most of those were relaxed by a learned potential and then loosely by DFT, which in a few left the potential's cell as it was.", "In our tests the cohesive energies of 22 transition metals missed by 0.4 eV per atom on average, and a compound carries its elements' errors in proportion.", "The states at the Fermi level are averaged over about 0.1 eV.", "The formation energy is relative to bcc Ta, bcc W and fcc Au.", "Our list of phases has no other structure of this formula, so none was compared."], "values": {"formation_energy_eV_per_atom": -0.057, "energy_above_hull_meV_per_atom": 95, "cohesive_energy_eV_per_atom": 6.88, "band_gap_eV": 0.0, "states_at_fermi_level_per_eV_per_atom": 0.51, "unenhanced_sommerfeld_coefficient_mJ_per_K2_per_mol_of_atoms": 1.19, "density_g_per_cm3": 18.03, "volume_Å3_per_atom": 17.1, "magnetic_order": "none", "formation_energy_with_spin_orbit_eV_per_atom": -0.073, "band_gap_with_spin_orbit_eV": 0.0, "states_at_fermi_level_with_spin_orbit_per_eV_per_atom": 0.51, "dimensions_of_bonding": 3, "is_polar": false, "nearest_neighbours_Å": {"Au–Au": 2.79, "Ta–Ta": 2.79, "W–W": 2.79}, "neighbours": {"Ta": "6 Ta (4 at 2.79 and 2 at 3.33 Å), 4 W (2 at 2.80 and 2 at 3.18 Å) and 4 Au (2 at 2.86 and 2 at 3.23 Å)", "W": "6 W (4 at 2.79 and 2 at 3.33 Å) and 8 Ta (4 at 2.80 and 4 at 3.18 Å)", "Au": "4 Au at 2.79 Å and 8 Ta (4 at 2.86 and 4 at 3.23 Å)"}, "lowest_mixture_of_other_formulas": [{"formula": "Ta3Au2", "space_group": "I4/mmm", "share_of_atoms": 0.625, "formation_energy_eV_per_atom": -0.172, "structure_is_by_analogy": true}, {"formula": "TaW2", "space_group": "I4/mmm", "share_of_atoms": 0.375, "formation_energy_eV_per_atom": -0.119, "structure_is_from": "OQMD"}], "energy_above_that_mixture_meV_per_atom": 95}, "structure": {"cell": {"a": 3.329, "b": 4.486, "c": 9.16}, "sites": [["Ta", "4k", 0, 0, 0.2459], ["W", "2b", 0.5, 0, 0], ["Au", "2c", 0.5, 0, 0.5]], "relaxed_in": "r²SCAN", "before_relaxation": {"source": "a calculated one from the Alexandria database", "space_group": "Cmmm", "cell": {"a": 3.339, "b": 4.516, "c": 9.24}, "sites": [["Ta", "4k", 0, 0, 0.2448], ["W", "2b", 0.5, 0, 0], ["Au", "2c", 0.5, 0, 0.5]]}}, "notes_on_the_results": {"notes": ["No lower state came from starting with parallel spins."]}, "run_times": {"relaxation_and_ground_state": ["The learned potential PET-MAD, first guess at the structure, which DFT may not use (4 atoms): 14 s on 4 vCPUs (AMD EPYC).", "Our DFT code, r²SCAN single point, 4 runs (4 atoms): from 8 s (484 k-points, light settings) to 12 s (484 k-points, spin-polarised, light settings) on 4 vCPUs (AMD EPYC), summing to 39 s.", "Our DFT code, r²SCAN relaxation (4 atoms, 512 k-points, 6 steps): 8 s on 4 vCPUs (AMD EPYC).", "Our DFT code, r²SCAN relaxation (4 atoms, 3,200 k-points, 5 steps): 11 s on 16 vCPUs (AMD EPYC).", "Our DFT code, r²SCAN single point with band energies (4 atoms, 648 k-points, bands at 500 k-points): 9 s on 4 vCPUs (AMD EPYC).", "Our DFT code, r²SCAN single point with density of states (4 atoms, 3,087 k-points): 8 s on 16 vCPUs (AMD EPYC).", "Our DFT code, r²SCAN+SOC single point with density of states (4 atoms, 3,087 k-points): 29 s on 16 vCPUs (Intel Xeon).", "Together these used 17 vCPU-minutes."]}}